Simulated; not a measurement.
{"formula": "Al8SbAs7", "space_group": "F-43m", "property": "surface energy and band edges", "of": {"face": "(3 3 1)", "terminations": ["3 Al, with Al at 0.10 Å beneath it as cut", "4 As, with 4 Al at 0.35 Å beneath it as cut"]}, "method": {"name": "r²SCAN on a slab", "program": "dft"}, "notes": ["The cut breaks 7.0 Al–As (2.46 to 2.49 Å) and 1.4 Al–Sb (2.59 Å) bonds per nm², for the two new faces together.", "The slab's two sides differ, so its energy and stress are their means, and any pair of numbers is in the order of the terminations.", "The slab is bare and stoichiometric. A learned potential (PET-OMat) chose its cut.", "The values leave out spin–orbit coupling.", "The remaining notes are on the crystal's structure and ground state.", "The gap in r²SCAN is typically 20 to 30% too narrow, by our tests.", "With spin–orbit coupling a gap in r²SCAN is usually too narrow, so it needn't be nearer the real one than the gap without."], "caution": "Some of these results are doubtful; see the notes after them.", "structure": {"cell": {"a": 11.485}, "sites": [["Al", "16e", 0.13, 0.13, 0.13], ["Al", "16e", 0.6246, 0.6246, 0.6246], ["Sb", "4a", 0, 0, 0], ["As", "4b", 0.5, 0.5, 0.5], ["As", "24g", 0.5004, 0.25, 0.25]], "relaxed_in": "r²SCAN", "starting_structure": "an ordered model of a disordered alloy, made by putting other elements into a structure from the Materials Project or the Crystallography Open Database and relaxing it with the learned potential PET-OMat", "slab": {"atoms": 96, "thickness_A": 15.8, "surface_cell": {"a": 8.12, "b": 18.16, "gamma": 77.1}}}, "values": {"mean_surface_energy_J_per_m2": null, "ionisation_energy_eV": null, "electron_affinity_eV": null}, "ground_state": {"method": "r²SCAN", "program": "dft", "energy_above_hull_meV_per_atom": 20, "magnetic_order": "none"}, "notes_on_the_results": {"notes": ["As cut, the slab has an electric field inside, from a polar cut or from charge that passes between its sides, and it wasn't relaxed. Another termination of this face needn't have one. Such a field tilts a slab's levels, and makes its energy depend on its thickness. So its figures are unreliable, and none is given as a value."], "on_the_method": {"known_error": "None applies, since it gives no value."}}, "run_times": {"this_property": ["The learned potential PET-OMat, first guess at the structure, which DFT may not use (16 atoms): 8 s on 4 vCPUs (AMD EPYC).", "The learned potential PET-OMat, screening and relaxations of candidate slabs, 4 runs (at most 128 atoms): from 61 s (1 face) to 4.2 min (7 faces) on 16 vCPUs, summing to 8.9 min.", "r²SCAN single point, 20 runs: from 14 s (48 atoms, 9 k-points, cell with vacuum) to 8.8 min (160 atoms, 16 k-points, cell with vacuum) on 16 vCPUs (AMD EPYC), summing to 39 min.", "r²SCAN single point, 4 runs: from 14 s (16 atoms, 36 k-points) to 36 s (16 atoms, 90 k-points) on 4 vCPUs (AMD EPYC), summing to 93 s.", "r²SCAN relaxation in a fixed cell, 4 runs (4 k-points, cell with vacuum): from 19 s (32 atoms, 6 steps) to 49 s (80 atoms, 5 steps) on 16 vCPUs (AMD EPYC), summing to 2.0 min.", "r²SCAN single point with band energies, 2 runs (cell with vacuum): 46 s (48 atoms, 9 k-points, bands at 16 k-points) and 1.7 min (80 atoms, 6 k-points, bands at 14 k-points) on 16 vCPUs (AMD EPYC).", "r²SCAN single point with band energies, 2 runs (16 atoms, bands at 1 k-point): 8 s (3×3×3 k-mesh) and 12 s (4×4×4 k-mesh) on 4 vCPUs (AMD EPYC).", "HSE06 single point (16 atoms, 4×4×4 k-mesh): 20 s on 16 vCPUs (AMD EPYC).", "HSE06 single point, 2 runs (4 k-points, cell with vacuum): 3.5 min (32 atoms) and 17 min (48 atoms) on 16 vCPUs (AMD EPYC).", "Together these used 20 vCPU-hours.", "These runs were for 6 cuts of its faces together."]}}